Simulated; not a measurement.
{"formula": "AlSb", "space_group": "F-43m", "property": "the elastic constants, and the bulk, shear and Young's moduli", "method": {"name": "small strains, starting from the crystal as relaxed in AM05", "program": "VASP 6.6.1", "run_in": "AM05", "as_run": ["VASP strained the relaxed crystal, in AM05."], "in_general": "The cell is strained slightly along each independent direction, its atoms are relaxed, and the elastic constants are read from the stresses, in the ground state's own method and magnetic order. The moduli are Hill's means for a dense polycrystal at 0 K. They say how a perfect crystal gives at first, and nothing of when it yields or breaks. Our DFT code, VASP or ABINIT gives the forces and stresses, and our own scripts fit the constants to them. Outside our DFT code they also relax the atoms, and they correct VASP's stress for its cutoff."}, "notes": ["VASP strained the relaxed crystal, in AM05."], "structure": {"cell": {"a": 6.172}, "sites": [["Al", "4a", 0, 0, 0], ["Sb", "4c", 0.25, 0.25, 0.25]], "relaxed_in": "AM05", "starting_structure": "a measured one from the Crystallography Open Database"}, "values": {"bulk_modulus_in_GPa": 53, "shear_modulus_in_GPa": 30, "Young's_modulus_in_GPa": 75}, "notes_on_the_results": {"notes": ["Elastic constants in GPa (atoms relaxed under strains of about 1%): C₁₁ = 80.5, C₁₂ = 38.6, C₄₄ = 37.8.", "A polycrystal, by Hill's mean: bulk modulus 52.6 GPa, shear modulus 29.8 GPa, Young's modulus 75.2 GPa, Poisson's ratio 0.26."]}, "run_times": {"this_calculation": ["The learned potential PET-OMat, finite-difference Hessian to precondition DFT's relaxation, 2 runs (2 atoms): 9 s each on 4 vCPUs (AMD EPYC).", "VASP, AM05 relaxation in a fixed cell for the elastic constants, 2 runs (2 atoms, 7×7×7 k-mesh): 30 s (2 steps) and 37 s (3 steps) on 16 vCPUs (AMD EPYC).", "Together these used 19 vCPU-minutes."]}}